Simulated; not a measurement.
{"material": "I4/mcm CuAl₂(101) on P6₃/mmc NiSb(10-10)", "family": "joints between two conductors", "design": {"substrate": "NiSb", "film": "CuAl2", "fit": 1}, "method": "One abrupt interface between two stoichiometric slabs in vacuum, at 0 K, with the film strained to the substrate. Indices are on the axes of each space group's standard setting. Each crystal was relaxed beforehand in r²SCAN+rVV10 in VASP. The learned potential PET-MAD ranked its faces and endings, and with D3 chose the arrangement, and but for magnetic metals and some other magnets set the film's thinning and inner displacements and each slab's far face, which DFT holds as they are. r²SCAN+rVV10 in our DFT code (PAW, 480 eV, dipole correction) relaxed up to 6 Å on each side of the interface, and the same atoms of each slab alone, for up to three pairs of endings. The values are those of the pair with the highest work of separation less the cost of its two cuts, which is the potential's less what the bare slabs gain in DFT.", "check_against_measurements": {"summary": "The works were compared with published values for 30 pairs. The 6 pairs of solid elements, whose values rest on estimated surface energies, were 0.27 J/m² off (root mean square), but the 24 of a metal on a carbide, nitride or boride, mostly measured as liquid drops and then raised by 28% (the median by which the solid metals' calculated surface energies exceed their liquids' measured surface tensions), were 1.3 J/m² too high on average, and their differences hardly beat predicting none (1.15 against 1.26 J/m²). The work functions of 41 faces, nearly all of elements, were 0.31 eV off, and 0.11 eV too low on average. Works between other compounds, and the distance, are unchecked. About a fifth of the library was added after this comparison: most of its magnets, ordered alloys and semimetals, every crystal of over 24 atoms, and those with Pr, Nd or a noble gas.", "properties": {"work of separation": {"bar": "missed, with an error in a change of 1.18 J/m², against a bar of 0.45 and 1.44 for predicting no change", "least_change_taken_as_resolved": "1.45 J/m²"}, "contact potential": {"bar": "missed, with an error in a change of 0.41 eV, against a bar of 0.30 and 0.82 for predicting no change", "least_change_taken_as_resolved": "0.45 eV"}}}, "warnings": ["Nothing tests how far the two crystals would react in time, or whether this interface could be grown. Other faces, endings or oxygen contents can give very different values."], "caution": "Some of these results are doubtful; see the notes after them.", "substrate": {"formula": "NiSb", "space_group": "P6_3/mmc", "lattice_lengths_A": [3.915, 3.915, 5.102], "face": "(10-10)", "cells_in_the_ending": 1, "outer_planes_before_relaxing": "Sb, Ni₂ at 1.1 Å, Sb at 2.3 Å", "on_the_relaxed_bare_face": "each element's outermost atom lies at a depth of 0.0 Å for Sb and 1.2 Å for Ni", "bare_work_function_eV": 4.76}, "film": {"formula": "CuAl2", "space_group": "I4/mcm", "lattice_lengths_A": [5.99, 5.99, 4.791], "face": "(101)", "cells_in_the_ending": 1, "outer_planes_before_relaxing": "Al, Cu at 0.3 Å, Al at 0.7 Å, Al at 1.9 Å", "on_the_relaxed_bare_face": "each element's outermost atom lies at a depth of 0.0 Å for Al and 0.3 Å for Cu", "note": "The lattice lengths are the unstrained crystal's, and the bare levels the strained film's.", "bare_work_function_eV": 4.59}, "fit": "5 cells of CuAl₂(101) on 6 of NiSb(10-10), with [10-1] along [1-210], in 119.8 Å² and 201 atoms; the film is strained by +2.2% and +2.1% in the plane and −2.1% along its normal", "values": {"work_of_separation_J_per_m2": 1.66, "shortest_distance_across_A": 2.36, "contact_potential_eV": -0.18}, "standard_errors": {}, "definitions": {"work_of_separation_J_per_m2": "The energy to part the interface into two relaxed slabs, with the film still strained.", "shortest_distance_across_A": "The shortest distance between an atom of the substrate and one of the film.", "contact_potential_eV": "The film's work function less the substrate's, on the bare faces that join."}, "search": ["the learned potential PET-MAD, with D3's dispersion, relaxed 32 placings, and has a work of separation of 1.85 J/m² for this one", "NiSb ends, before relaxing and in one cell of its face, in Sb, Ni₂ at 1.1 Å, Sb at 2.3 Å", "CuAl₂ ends, before relaxing and in one cell of its face, in Al, Cu at 0.3 Å, Al at 0.7 Å, Al at 1.9 Å"], "other_endings": [], "bonding": "shortest distance across 2.36 Å (Al–Ni, the film's atom first); contacts within 1.17 times their covalent radii and 0.7 Å of both atoms' shortest: Al–Ni 9.2 per nm² at 2.36–2.66 Å, Cu–Sb 4.2 per nm² at 2.45–2.72 Å, Al–Sb 6.7 per nm² at 2.68–3.02 Å, Cu–Ni 2.5 per nm² at 2.85–2.93 Å", "structure": {"cell_A": [[-7.83, 0.0, 0.0], [-3.915, -15.305, 0.0], [0.0, 0.0, 38.4]], "symbols": "Sb Ni Ni Sb Sb Ni Ni Sb Sb Ni Ni Sb Sb Ni Ni Sb Sb Ni Ni Sb Sb Ni Ni Sb Sb Ni Ni Sb Sb Ni Ni Sb Sb Ni Ni Sb Sb Ni Ni Sb Sb Ni Ni Sb Sb Ni Ni Sb Sb Ni Ni Sb Sb Ni Ni Sb Sb Ni Ni Sb Sb Ni Ni Sb Sb Ni Ni Sb Sb Ni Ni Sb Sb Ni Ni Sb Sb Ni Ni Sb Sb Ni Ni Sb Sb Ni Ni Sb Sb Ni Ni Sb Sb Ni Ni Sb Al Cu Al Al Cu Al Al Cu Al Al Cu Al Al Cu Al Al Cu Al Al Cu Al Al Cu Al Al Cu Al Al Cu Al Al Cu Al Al Cu Al Al Cu Al Al Cu Al Al Cu Al Al Cu Al Al Cu Al Al Cu Al Al Cu Al Al Cu Al Al Cu Al Al Cu Al Al Cu Al Al Cu Al Al Cu Al Al Cu Al Al Cu Al Al Cu Al Al Cu Al Al Cu Al Al Cu Al Al Cu Al Al Cu Al Al Cu Al Al Cu Al", "substrate_atoms": 96, "positions_from_the_learned_potential_A": [[-7.83, -8.93, 6.62], [-5.87, -10.17, 7.78], [-5.87, -7.68, 7.78], [-3.92, -6.38, 8.7], [-5.87, -8.93, 9.98], [-3.92, -10.21, 11.05], [-3.91, -7.64, 11.05], [-5.87, -6.38, 12.17], [-7.83, -8.93, 13.3], [-5.88, -10.2, 14.41], [-5.88, -7.64, 14.39], [-3.93, -6.38, 15.56], [-5.88, -8.89, 16.65], [-7.84, -10.23, 17.75], [-7.83, -7.77, 17.94], [-5.91, -6.62, 19.05], [-7.83, -3.83, 6.62], [-5.87, -5.07, 7.78], [-5.87, -2.58, 7.78], [-3.92, -1.28, 8.7], [-5.87, -3.83, 9.98], [-3.92, -5.11, 11.05], [-3.91, -2.54, 11.05], [-5.87, -1.28, 12.17], [-7.83, -3.83, 13.3], [-5.85, -5.09, 14.46], [-5.87, -2.57, 14.45], [-3.93, -1.27, 15.55], [-5.84, -3.84, 16.79], [-7.8, -5.12, 17.77], [-7.83, -2.56, 17.88], [-5.87, -1.18, 19.0], [-3.91, -8.93, 6.62], [-9.79, -10.17, 7.78], [-9.79, -7.68, 7.78], [-7.83, -6.38, 8.7], [-9.79, -8.93, 9.98], [-7.83, -10.21, 11.05], [-7.83, -7.64, 11.05], [-1.96, -6.38, 12.17], [-3.91, -8.93, 13.3], [-9.78, -10.19, 14.39], [-9.78, -7.64, 14.41], [-7.82, -6.38, 15.55], [-9.76, -8.9, 16.65], [-3.86, -10.12, 17.7], [-3.93, -7.61, 17.8], [-1.93, -6.32, 18.69], [-3.91, -3.83, 6.62], [-1.96, -5.07, 7.78], [-1.96, -2.58, 7.78], [-7.83, -1.28, 8.7], [-1.96, -3.83, 9.98], [-7.83, -5.11, 11.05], [-7.83, -2.54, 11.05], [-1.96, -1.28, 12.17], [-3.91, -3.83, 13.3], [-1.99, -5.09, 14.49], [-1.96, -2.55, 14.43], [-7.81, -1.32, 15.54], [-2.0, -3.8, 16.74], [-4.01, -4.9, 18.54], [-3.94, -2.49, 17.84], [-1.96, -1.1, 18.65], [-7.83, -14.03, 6.62], [-5.87, -15.27, 7.78], [-5.87, -12.79, 7.78], [-3.92, -11.48, 8.7], [-5.87, -14.03, 9.98], [-7.83, -0.01, 11.05], [-3.91, -12.75, 11.05], [-5.87, -11.48, 12.17], [-7.83, -14.03, 13.3], [-1.96, -0.01, 14.42], [-5.88, -12.75, 14.41], [-3.89, -11.46, 15.47], [-5.9, -14.01, 16.64], [-7.89, -15.23, 17.81], [-7.89, -12.78, 17.98], [-5.77, -11.49, 18.51], [-3.91, -14.03, 6.62], [-9.79, -15.27, 7.78], [-9.79, -12.79, 7.78], [-7.83, -11.48, 8.7], [-9.79, -14.03, 9.98], [-3.92, -0.01, 11.05], [-7.83, -12.75, 11.05], [-9.79, -11.48, 12.17], [-3.91, -14.03, 13.3], [-5.87, -0.01, 14.4], [-9.78, -12.76, 14.4], [-7.85, -11.49, 15.53], [-9.76, -14.02, 16.64], [-11.7, -15.27, 17.72], [-3.86, -12.79, 17.7], [-9.84, -11.43, 18.88], [-1.16, -3.13, 31.78], [-7.15, -4.74, 31.58], [-1.67, -5.78, 31.16], [-3.2, -3.74, 30.08], [-5.5, -4.79, 29.72], [-7.82, -3.76, 29.33], [-1.52, -5.76, 28.24], [-3.92, -4.76, 27.88], [-6.29, -5.76, 27.54], [-7.79, -3.78, 26.42], [-2.34, -4.76, 26.06], [-8.64, -6.84, 25.71], [-6.24, -5.74, 24.59], [-8.59, -4.79, 24.27], [-3.16, -5.81, 23.91], [-8.59, -6.84, 22.73], [-7.11, -4.79, 22.37], [-1.75, -3.97, 22.23], [-3.27, -5.76, 21.01], [-5.51, -4.65, 20.62], [-8.07, -4.21, 19.93], [-5.07, -6.19, 31.78], [-3.23, -7.8, 31.58], [-5.59, -8.84, 31.16], [-7.11, -6.81, 30.08], [-9.41, -7.85, 29.72], [-3.91, -6.82, 29.33], [-5.44, -8.82, 28.24], [-7.83, -7.82, 27.88], [-2.38, -8.82, 27.54], [-3.88, -6.84, 26.42], [-6.26, -7.83, 26.06], [-4.72, -9.9, 25.71], [-2.35, -8.78, 24.59], [-4.73, -7.8, 24.2], [-7.1, -8.81, 23.89], [-4.65, -9.91, 22.92], [-3.23, -7.84, 22.32], [-5.69, -6.93, 22.0], [-7.34, -9.17, 20.04], [-9.38, -7.87, 20.59], [-3.98, -8.84, 20.01], [-5.07, -12.31, 31.78], [-11.06, -13.92, 31.58], [-5.59, -14.96, 31.16], [-7.11, -12.93, 30.08], [-9.41, -13.97, 29.72], [-3.91, -12.94, 29.33], [-5.44, -14.95, 28.24], [-7.83, -13.94, 27.88], [-10.21, -14.94, 27.54], [-3.88, -12.96, 26.42], [-6.26, -13.95, 26.06], [-0.81, -0.72, 25.71], [-10.14, -14.92, 24.56], [-4.65, -13.96, 24.21], [-7.0, -14.96, 23.88], [-0.6, -0.65, 22.7], [-10.85, -13.91, 22.21], [-5.4, -12.95, 22.09], [-6.73, -15.01, 20.91], [-9.03, -14.13, 20.15], [-3.93, -14.07, 19.86], [-8.98, -9.25, 31.78], [-7.15, -10.86, 31.58], [-9.5, -11.9, 31.16], [-3.2, -9.87, 30.08], [-5.5, -10.91, 29.72], [-7.82, -9.88, 29.33], [-9.35, -11.89, 28.24], [-3.92, -10.88, 27.88], [-6.29, -11.88, 27.54], [-7.79, -9.9, 26.42], [-10.17, -10.89, 26.06], [-8.64, -12.96, 25.71], [-6.22, -11.89, 24.61], [-8.59, -10.86, 24.26], [-3.1, -11.95, 23.95], [-8.58, -12.99, 22.8], [-7.08, -10.95, 22.42], [-9.24, -9.7, 22.11], [-3.16, -11.59, 21.3], [-5.43, -10.64, 20.79], [-7.44, -12.34, 20.43], [-5.07, -0.07, 31.78], [-3.23, -1.67, 31.58], [-5.59, -2.72, 31.16], [-7.11, -0.68, 30.08], [-1.58, -1.73, 29.72], [-3.91, -0.7, 29.33], [-5.44, -2.7, 28.24], [-7.83, -1.7, 27.88], [-2.38, -2.7, 27.54], [-3.88, -0.72, 26.42], [-6.26, -1.7, 26.06], [-4.72, -3.78, 25.71], [-2.32, -2.68, 24.63], [-4.68, -1.68, 24.22], [-7.1, -2.73, 23.99], [-4.66, -3.8, 22.82], [-3.09, -1.75, 22.38], [-5.19, -0.4, 22.08], [-6.72, -2.46, 21.35], [-1.28, -2.09, 20.81], [-3.57, -3.14, 20.21]], "relaxed_positions_A": [[-7.83, -8.93, 6.62], [-5.87, -10.17, 7.78], [-5.87, -7.68, 7.78], [-3.92, -6.38, 8.7], [-5.87, -8.93, 9.98], [-3.92, -10.21, 11.05], [-3.91, -7.64, 11.05], [-5.87, -6.38, 12.17], [-7.83, -8.93, 13.3], [-5.88, -10.2, 14.43], [-5.87, -7.63, 14.42], [-3.94, -6.31, 15.62], [-5.88, -8.89, 16.65], [-7.83, -10.2, 17.76], [-7.84, -7.74, 17.97], [-5.9, -6.6, 19.05], [-7.83, -3.83, 6.62], [-5.87, -5.07, 7.78], [-5.87, -2.58, 7.78], [-3.92, -1.28, 8.7], [-5.87, -3.83, 9.98], [-3.92, -5.11, 11.05], [-3.91, -2.54, 11.05], [-5.87, -1.28, 12.17], [-7.83, -3.83, 13.3], [-5.87, -5.09, 14.45], [-5.88, -2.56, 14.46], [-3.94, -1.27, 15.56], [-5.88, -3.83, 16.78], [-7.85, -5.13, 17.76], [-7.85, -2.54, 17.93], [-5.88, -1.16, 19.03], [-3.91, -8.93, 6.62], [-9.79, -10.17, 7.78], [-9.79, -7.68, 7.78], [-7.83, -6.38, 8.7], [-9.79, -8.93, 9.98], [-7.83, -10.21, 11.05], [-7.83, -7.64, 11.05], [-1.96, -6.38, 12.17], [-3.91, -8.93, 13.3], [-9.78, -10.19, 14.41], [-9.79, -7.62, 14.43], [-7.82, -6.39, 15.56], [-9.76, -8.87, 16.67], [-3.85, -10.13, 17.7], [-3.94, -7.64, 17.81], [-1.96, -6.31, 18.77], [-3.91, -3.83, 6.62], [-1.96, -5.07, 7.78], [-1.96, -2.58, 7.78], [-7.83, -1.28, 8.7], [-1.96, -3.83, 9.98], [-7.83, -5.11, 11.05], [-7.83, -2.54, 11.05], [-1.96, -1.28, 12.17], [-3.91, -3.83, 13.3], [-1.98, -5.09, 14.48], [-1.96, -2.54, 14.44], [-7.81, -1.31, 15.57], [-2.01, -3.79, 16.73], [-4.02, -4.98, 18.2], [-3.96, -2.49, 17.84], [-1.99, -1.1, 18.69], [-7.83, -14.03, 6.62], [-5.87, -15.27, 7.78], [-5.87, -12.79, 7.78], [-3.92, -11.48, 8.7], [-5.87, -14.03, 9.98], [-7.83, -0.01, 11.05], [-3.91, -12.75, 11.05], [-5.87, -11.48, 12.17], [-7.83, -14.03, 13.3], [-1.97, -0.01, 14.44], [-5.89, -12.74, 14.43], [-3.89, -11.46, 15.49], [-5.91, -14.0, 16.66], [-7.9, -15.23, 17.79], [-7.9, -12.75, 17.97], [-5.78, -11.48, 18.55], [-3.91, -14.03, 6.62], [-9.79, -15.27, 7.78], [-9.79, -12.79, 7.78], [-7.83, -11.48, 8.7], [-9.79, -14.03, 9.98], [-3.92, -0.01, 11.05], [-7.83, -12.75, 11.05], [-9.79, -11.48, 12.17], [-3.91, -14.03, 13.3], [-5.88, -0.01, 14.41], [-9.78, -12.75, 14.4], [-7.85, -11.5, 15.56], [-9.77, -14.01, 16.66], [-11.73, -15.27, 17.75], [-3.86, -12.77, 17.71], [-9.83, -11.4, 18.92], [-1.07, -3.14, 31.85], [-7.06, -4.75, 31.64], [-1.59, -5.8, 31.23], [-3.12, -3.76, 30.15], [-5.41, -4.8, 29.78], [-7.74, -3.78, 29.4], [-1.44, -5.78, 28.31], [-3.83, -4.77, 27.94], [-6.21, -5.77, 27.6], [-7.71, -3.79, 26.49], [-2.26, -4.78, 26.13], [-8.55, -6.85, 25.78], [-6.17, -5.74, 24.64], [-8.52, -4.8, 24.33], [-3.11, -5.81, 23.98], [-8.55, -6.85, 22.76], [-7.06, -4.81, 22.41], [-1.69, -3.95, 22.28], [-3.22, -5.8, 21.16], [-5.45, -4.71, 20.65], [-8.03, -4.24, 19.94], [-4.99, -6.21, 31.85], [-3.15, -7.81, 31.64], [-5.5, -8.86, 31.23], [-7.03, -6.82, 30.15], [-9.33, -7.86, 29.78], [-3.83, -6.84, 29.4], [-5.35, -8.84, 28.31], [-7.75, -7.84, 27.94], [-2.29, -8.83, 27.6], [-3.79, -6.85, 26.49], [-6.17, -7.84, 26.13], [-4.64, -9.91, 25.78], [-2.29, -8.78, 24.65], [-4.68, -7.82, 24.27], [-7.07, -8.81, 23.95], [-4.65, -9.94, 22.96], [-3.21, -7.9, 22.39], [-5.64, -6.93, 22.07], [-7.37, -9.18, 20.07], [-9.4, -7.89, 20.64], [-4.01, -8.86, 20.03], [-4.99, -12.33, 31.85], [-10.98, -13.93, 31.64], [-5.5, -14.98, 31.23], [-7.03, -12.94, 30.15], [-9.33, -13.99, 29.78], [-3.83, -12.96, 29.4], [-5.35, -14.96, 28.31], [-7.75, -13.96, 27.94], [-10.12, -14.96, 27.6], [-3.79, -12.97, 26.49], [-6.17, -13.96, 26.13], [-0.72, -0.73, 25.78], [-10.07, -14.92, 24.61], [-4.59, -13.97, 24.27], [-6.97, -14.97, 23.94], [-0.59, -0.7, 22.76], [-10.85, -13.94, 22.27], [-5.42, -12.98, 22.16], [-6.73, -15.04, 21.0], [-9.02, -14.17, 20.27], [-3.89, -14.06, 19.88], [-8.9, -9.27, 31.85], [-7.06, -10.87, 31.64], [-9.42, -11.92, 31.23], [-3.12, -9.88, 30.15], [-5.41, -10.93, 29.78], [-7.74, -9.9, 29.4], [-9.27, -11.9, 28.31], [-3.83, -10.9, 27.94], [-6.21, -11.89, 27.6], [-7.71, -9.91, 26.49], [-10.09, -10.9, 26.13], [-8.55, -12.98, 25.78], [-6.17, -11.89, 24.67], [-8.55, -10.87, 24.32], [-3.06, -11.94, 24.0], [-8.55, -13.03, 22.84], [-7.09, -10.97, 22.48], [-9.26, -9.75, 22.16], [-3.18, -11.63, 21.33], [-5.45, -10.68, 20.85], [-7.45, -12.36, 20.45], [-4.99, -0.08, 31.85], [-3.15, -1.69, 31.64], [-5.5, -2.74, 31.23], [-7.03, -0.7, 30.15], [-1.5, -1.74, 29.78], [-3.83, -0.72, 29.4], [-5.35, -2.72, 28.31], [-7.75, -1.71, 27.94], [-2.29, -2.71, 27.6], [-3.79, -0.73, 26.49], [-6.17, -1.72, 26.13], [-4.64, -3.79, 25.78], [-2.25, -2.69, 24.68], [-4.61, -1.7, 24.3], [-7.01, -2.75, 24.04], [-4.6, -3.82, 22.82], [-3.06, -1.78, 22.43], [-5.21, -0.49, 22.15], [-6.72, -2.52, 21.36], [-1.29, -2.1, 20.82], [-3.55, -3.24, 20.15]], "largest_force_eV_per_A": 0.016}, "notes_on_the_results": {"warnings": ["The joined cell has rearranged, moving an atom of Al in CuAl₂ by 1.6 Å, and another search could end elsewhere."]}, "run_times": ["structure search with the learned potential PET-MAD and D3 (201 atoms): 356 s on 16 vCPUs (Intel Xeon).", "r²SCAN+rVV10 relaxation of a slab in our DFT code, 3 runs (96 to 201 atoms): 43 to 528 s each on 16 vCPUs (AMD EPYC, Intel Xeon).", "r²SCAN+rVV10 single point of a slab in our DFT code, 3 runs (96 to 201 atoms): 59 to 510 s each on 16 vCPUs (AMD EPYC, Intel Xeon)."]}